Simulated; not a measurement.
{"formula": "KPu2SnBr8", "space_group": "P2/m", "property": "relaxed structure and formation energy", "method": {"name": "r²SCAN+rVV10", "program": "dft", "known_error": "On compounds of Pa to Cm in our tests, with or without rVV10, it missed over 50 measured formation enthalpies by 0.07 to 0.08 eV per atom and 147 volumes by 2.2% on average."}, "notes": ["A learned potential took the relaxation's first steps, and DFT finished it. No distortion of lower symmetry was looked for, except any that an order of spins or orbitals brings, so the crystal may be unstable against one.", "The values with spin–orbit coupling rest on a further run, with no atom moved and the spins started along c. All the others leave it out. With Pa to Cm we haven't tested the coupling's effect on the formation energy against measurement, and it can differ much between functionals and between programs.", "The hull is built from a list of measured and predicted phases of these elements, in the same method. Most of those were relaxed by a learned potential and then loosely by DFT, which in a few left the potential's cell as it was.", "In our tests the cohesive energies of Th to Cm missed by up to 1 eV per atom.", "The density takes Pu's mass number as 244.", "The states at the Fermi level are averaged over about 0.1 eV.", "A label such as Br1 counts that element's sites, in the structure's order.", "Our list of phases has no other structure of this formula, so none was compared.", "A partly filled 5f shell has several states in r²SCAN, and a calculation can end in one that is up to 0.1 eV per atom above the lowest, with another gap and another ranking of the magnetic orders. In our tests, r²SCAN's volumes for metals with moments on plutonium ran from 6% too small to 10% too large.", "The moments on plutonium are the spins alone, without the orbital moment, which opposes the spin and is usually as large or larger. The real moments on plutonium, and their order, may be quite different, and in many such metals they vanish. With five 5f electrons plutonium's real moment is about 1 μB at most, and with six it is zero, so a larger spin here doesn't mean a larger real moment.", "Plutonium has no stable isotope, so this crystal is radioactive.", "Without a U, r²SCAN+rVV10 can turn an insulating oxide or halide with moments into a metal.", "r²SCAN+rVV10 can give a metal moments that are too large, or that the real one lacks, and can choose the wrong order."], "caution": "Some of these results are doubtful; see the notes after them.", "values": {"formation_energy_eV_per_atom": -1.623, "energy_above_hull_meV_per_atom": 119, "cohesive_energy_eV_per_atom": 3.59, "band_gap_eV": 0.0, "states_at_fermi_level_per_eV_per_atom": 0.46, "unenhanced_sommerfeld_coefficient_mJ_per_K2_per_mol_of_atoms": 1.09, "density_g_per_cm3": 4.96, "volume_Å3_per_atom": 35.85, "magnetic_order": "ferromagnetic", "kind_of_order_is_decided_in_this_method": false, "net_moment_μB_per_formula_unit": 11.0, "formation_energy_with_spin_orbit_eV_per_atom": -1.578, "band_gap_with_spin_orbit_eV": 0.0, "states_at_fermi_level_with_spin_orbit_per_eV_per_atom": 0.75, "dimensions_of_bonding": 3, "is_polar": false, "nearest_neighbours_Å": {"Pu–Br": 2.91, "Sn–Br": 2.94, "K–Br": 3.16}, "neighbours": {"K": "6 Br (4 at 3.16 and 2 at 3.18 Å) [KBr₆ octahedron, angles 81 to 99°]", "Pu": "6 Br (2 at 2.91, 2 at 2.94 and 2 at 3.00 Å) [PuBr₆ octahedron, angles 80 to 99°]", "Sn": "6 Br (4 at 2.94 and 2 at 3.05 Å) [SnBr₆ octahedron]", "Br1": "2 Pu at 2.94 Å and 1 K at 3.18 Å", "Br2": "2 Pu at 3.00 Å and 1 Sn at 3.05 Å", "Br3": "1 Pu at 2.91 Å, 1 Sn at 2.94 Å and 1 K at 3.16 Å"}, "lowest_mixture_of_other_formulas": [{"formula": "PuBr3", "space_group": "C2/m", "share_of_atoms": 0.542, "formation_energy_eV_per_atom": -1.936, "structure_is_from": "the Materials Project"}, {"formula": "K2PuBr5", "space_group": "Pnma", "share_of_atoms": 0.25, "formation_energy_eV_per_atom": -2.012, "structure_is_by_analogy": true}, {"formula": "KSn2Br5", "space_group": "I4/mcm", "share_of_atoms": 0.167, "formation_energy_eV_per_atom": -1.143, "structure_is_from": "the Materials Project"}, {"formula": "Sn", "share_of_atoms": 0.042}], "energy_above_that_mixture_meV_per_atom": 119}, "structure": {"cell": {"a": 6.8, "b": 9.002, "c": 7.031, "beta": 91.14}, "sites": [["K", "1a", 0, 0, 0], ["Pu", "2l", 0.5, 0.2509, 0.5], ["Sn", "1b", 0, 0.5, 0], ["Br", "2m", 0.2598, 0, 0.6285], ["Br", "2n", 0.2514, 0.5, 0.6452], ["Br", "4o", 0.2623, 0.2667, 0.1516]], "relaxed_in": "r²SCAN+rVV10", "before_relaxation": {"source": "a calculated one from the Alexandria database", "space_group": "P2/m", "cell": {"a": 6.93, "b": 9.037, "c": 7.267, "beta": 91.3}, "sites": [["K", "1a", 0, 0, 0], ["Pu", "2l", 0.5, 0.2519, 0.5], ["Sn", "1b", 0, 0.5, 0], ["Br", "2m", 0.2732, 0, 0.6356], ["Br", "2n", 0.2649, 0.5, 0.6536], ["Br", "4o", 0.2529, 0.2687, 0.1689]]}}, "notes_on_the_results": {"notes": ["Through its 6 Br, Pu shares edges with 2 Pu, and corners with 4 Sn. Through its 6 Br, Sn shares corners with 8 Pu. That count leaves out K.", "The formation energy is relative to bcc K, distorted δ-Pu (not its usual form, antiferromagnetic in r²SCAN+rVV10, unlike the real metal), grey Sn and solid Br₂.", "The magnetic order is undecided, since the lowest states are too close to rank with confidence.", "Any gap is under 0.05 eV. Its Fermi level lies about 0.1 eV above a gap of about 0.4 eV, with 1 electron between them for every 12 atoms. DFT can miss strong correlation in the 5f bands of plutonium, so the real states at the Fermi level may be quite different.", "Spin–orbit coupling's change in the states at the Fermi level is so large that it may come from a sharp peak in the density of states, and is then unreliable."]}, "run_times": {"relaxation_and_ground_state": ["The learned potential PET-OMat, first guess at the structure, which DFT may not use (12 atoms): 10 s on 4 vCPUs (AMD EPYC).", "r²SCAN+rVV10 single point (12 atoms, 24 k-points, spin-polarised): 66 s on 4 vCPUs (AMD EPYC).", "r²SCAN+rVV10 single point, 20 runs (spin-polarised, light settings): from 16 s (12 atoms, 54 k-points) to 5.5 min (24 atoms, 24 k-points) on 16 vCPUs, summing to 16 min.", "r²SCAN+rVV10 relaxation, 6 runs (spin-polarised): from 2.0 min (12 atoms, 256 k-points, 2 steps) to 11 min (24 atoms, 128 k-points, 2 steps) on 16 vCPUs, summing to 31 min.", "r²SCAN+rVV10 single point with band energies, 2 runs (12 atoms, 256 k-points, spin-polarised): 1.8 min (bands at 168 k-points) and 2.6 min (bands at 15 k-points) on 16 vCPUs.", "r²SCAN+rVV10 single point with density of states (12 atoms, 54 k-points, 432-point k-mesh for the density of states, spin-polarised): 39 s on 16 vCPUs (AMD EPYC).", "r²SCAN+rVV10+SOC single point with density of states (12 atoms, 54 k-points, 432-point k-mesh for the density of states): 13 min on 16 vCPUs (Intel Xeon).", "Together these used 18 vCPU-hours."]}}